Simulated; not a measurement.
{"formula": "LaCuPI", "space_group": "R-3m", "property": "relaxed structure and formation energy", "method": {"name": "r²SCAN+rVV10", "program": "dft", "known_error": "On layered crystals in our tests, it missed measured formation enthalpies by 0.08 eV per atom and volumes by 1.9% on average. Its competing phases and elements may have used any of our builds. Put on one zero, their energies agreed within 0.13 meV per atom in nine of ten, but about one magnetic run in fifty ended in another state."}, "notes": ["A learned potential took the relaxation's first steps, and DFT finished it. No distortion of lower symmetry was looked for, except any that an order of spins or orbitals brings, so the crystal may be unstable against one.", "The values with spin–orbit coupling rest on a further run, with no atom moved. All the others leave it out.", "The hull is built from a list of measured and predicted phases of these elements, in the same method. Most of those were relaxed by a learned potential and then loosely by DFT, which in a few left the potential's cell as it was.", "In our tests the cohesive energies of 22 transition metals missed by 0.4 eV per atom on average, and a compound carries its elements' errors in proportion.", "Our list of phases has no other structure of this formula, so none was compared.", "r²SCAN+rVV10 puts Cu's and Ag's filled d levels too high, so such a compound's gap is typically 0.6 to 1.1 eV too narrow, and can close."], "values": {"formation_energy_eV_per_atom": -1.217, "energy_above_hull_meV_per_atom": 33, "cohesive_energy_eV_per_atom": 4.56, "band_gap_eV": 1.0, "gap_is_direct": false, "least_direct_gap_eV": 1.28, "density_g_per_cm3": 5.68, "volume_Å3_per_atom": 26.36, "magnetic_order": "none", "formation_energy_with_spin_orbit_eV_per_atom": -1.212, "band_gap_with_spin_orbit_eV": 0.97, "least_direct_gap_with_spin_orbit_eV": 1.27, "dimensions_of_bonding": 2, "is_polar": false, "nearest_neighbours_Å": {"Cu–P": 2.36, "La–P": 2.88, "La–I": 3.28}, "neighbours": {"La": "3 P at 2.88 Å, 3 Cu at 3.26 Å and 3 I at 3.28 Å [LaP₃I₃ octahedron, angles 79 to 94°]", "Cu": "4 P (1 at 2.36 and 3 at 2.48 Å), 3 Cu at 2.97 Å and 3 La at 3.26 Å [CuP₄ tetrahedron, angles 104 to 114°]", "P": "4 Cu (1 at 2.36 and 3 at 2.48 Å) and 3 La at 2.88 Å", "I": "3 La at 3.28 Å"}, "lowest_mixture_of_other_formulas": [{"formula": "LaI3", "space_group": "Cmcm", "share_of_atoms": 0.333, "formation_energy_eV_per_atom": -1.773, "structure_is_from": "the Materials Project"}, {"formula": "LaCu4P2", "space_group": "Pnnm", "share_of_atoms": 0.292, "formation_energy_eV_per_atom": -0.614, "structure_is_from": "the Materials Project"}, {"formula": "LaCu2P2", "space_group": "I4/mmm", "share_of_atoms": 0.208, "formation_energy_eV_per_atom": -0.847, "structure_is_from": "Alexandria"}, {"formula": "LaP", "space_group": "Fm-3m", "share_of_atoms": 0.167, "formation_energy_eV_per_atom": -1.819, "structure_is_from": "the Materials Project"}], "energy_above_that_mixture_meV_per_atom": 33}, "structure": {"cell": {"a": 4.157, "c": 42.266}, "sites": [["La", "6c", 0, 0, 0.0729], ["Cu", "6c", 0, 0, 0.3127], ["P", "6c", 0, 0, 0.3685], ["I", "6c", 0, 0, 0.2076]], "relaxed_in": "r²SCAN+rVV10", "before_relaxation": {"source": "a calculated one from the Alexandria database", "space_group": "R-3m", "cell": {"a": 4.19, "c": 44.191}, "sites": [["La", "6c", 0, 0, 0.0698], ["Cu", "6c", 0, 0, 0.3132], ["P", "6c", 0, 0, 0.3674], ["I", "6c", 0, 0, 0.213]]}}, "notes_on_the_results": {"notes": ["Through its 3 P and 3 I, La shares edges with 6 La and 3 Cu, and corners with 6 Cu. Through its 4 P, Cu shares edges with 3 La and 3 Cu, and corners with 6 La and 6 Cu (Cu–P–Cu 114°).", "The strongest bonds, judged by their lengths, form layers, and the shortest contact between those is I–I at 4.21 Å.", "The formation energy is relative to double hcp La, fcc Cu, black P (measured enthalpies usually start from red P or else from white P, which lies higher) and solid I₂.", "No moments survive from a start with parallel spins.", "The band gap is indirect, from Γ to the zone-boundary point k = (0.5, 0, 0.5). The least direct gap lies at the zone-boundary point k = (0.5, 0, 0.5). Here k is in the reciprocal axes of the conventional cell."]}, "run_times": {"relaxation_and_ground_state": ["The learned potential PET-MAD, first guess at the structure, which DFT may not use (8 atoms): 16 s on 4 vCPUs (AMD EPYC).", "r²SCAN+rVV10 single point, 2 runs (8 atoms, 49 k-points): 9 s (spin-polarised) and 10 s on 4 vCPUs (Intel Xeon).", "r²SCAN+rVV10 relaxation (8 atoms, 49 k-points, 7 steps): 14 s on 4 vCPUs (Intel Xeon).", "r²SCAN+rVV10 relaxation (8 atoms, 196 k-points, 4 steps): 9 s on 16 vCPUs (Intel Xeon).", "r²SCAN+rVV10 single point with band energies, 2 runs (8 atoms, 64 k-points): 22 s (bands at 42 k-points) and 24 s (bands at 39 k-points) on 4 vCPUs (Intel Xeon).", "r²SCAN+rVV10+SOC single point with band energies (8 atoms, 49 k-points, bands at 8 k-points): 10 s on 16 vCPUs (Intel Xeon).", "Together these used 11 vCPU-minutes."]}}